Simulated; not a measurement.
{"formula": "Li4CoMnO6", "space_group": "C2", "property": "electric field gradients and quadrupole couplings", "method": {"name": "r²SCAN+U (U = 2.3 eV on Co and 1.7 eV on Mn)", "program": "dft", "known_error": "In our tests on 74 crystals, none a known magnet or with a U, 83 quadrupole couplings lay typically 10% from the measured ones, but small ones can be far off, and in four salts with nearly degenerate d orbitals Fe's Mössbauer splittings were mostly 1.6 to 3 times too large."}, "notes": ["The gradients are for atoms at rest. Vzz is the tensor's principal value of largest size. A coupling is the size of eQVzz/h, for the isotope's tabulated quadrupole moment Q (Stone, IAEA, INDC(NDS)-0833, 2021). A site's number counts its element's sites in the structure's order.", "The gradients are those of the magnetic state, whose order, uneven filling of the orbitals or slight distortion can give a site a gradient or an asymmetry that the structure's symmetry forbids. Where it makes a site's atoms differ, the largest is given. An NQR line leaves out the hyperfine field of that order, which would split it.", "The remaining notes are on the crystal's structure and ground state.", "In our tests on oxides, the gap in r²SCAN with a U missed measured ones by 0.5 eV on average, and was about as often too wide as too narrow.", "r²SCAN+U can choose the wrong magnetic order, or give one to a crystal that really has none."], "caution": "Some of these results are doubtful; see the notes after them.", "values": {"sites": {"Li1": {"Vzz_1e21_V_per_m2": 0.074, "asymmetry": 0.54, "isotope": "7Li", "quadrupole_coupling_size_MHz": 0.072, "highest_NQR_line_MHz": 0.038}, "Li2": {"Vzz_1e21_V_per_m2": 0.073, "asymmetry": 0.59, "isotope": "7Li", "quadrupole_coupling_size_MHz": 0.071, "highest_NQR_line_MHz": 0.037}, "Li3": {"Vzz_1e21_V_per_m2": -0.154, "asymmetry": 0.1, "isotope": "7Li", "quadrupole_coupling_size_MHz": 0.149, "highest_NQR_line_MHz": 0.075}, "Li4": {"Vzz_1e21_V_per_m2": -0.009, "asymmetry": 0.08, "isotope": "7Li", "quadrupole_coupling_size_MHz": 0.0085, "highest_NQR_line_MHz": 0.0043}, "Co": {"Vzz_1e21_V_per_m2": -18.2, "asymmetry": 0.03, "Vzz_axis": "towards a neighbouring O", "isotope": "59Co", "quadrupole_coupling_size_MHz": 185, "highest_NQR_line_MHz": 39.6}, "Mn": {"Vzz_1e21_V_per_m2": 1.45, "asymmetry": 0.18, "isotope": "55Mn", "quadrupole_coupling_size_MHz": 11.6, "highest_NQR_line_MHz": 3.45}, "O1": {"Vzz_1e21_V_per_m2": -9.11, "asymmetry": 0.56, "isotope": "17O", "quadrupole_coupling_size_MHz": 5.64, "highest_NQR_line_MHz": 1.61}, "O2": {"Vzz_1e21_V_per_m2": -7.23, "asymmetry": 0.97, "isotope": "17O", "quadrupole_coupling_size_MHz": 4.47, "highest_NQR_line_MHz": 1.19}, "O3": {"Vzz_1e21_V_per_m2": -8.78, "asymmetry": 0.5, "isotope": "17O", "quadrupole_coupling_size_MHz": 5.43, "highest_NQR_line_MHz": 1.56}}}, "structure": {"cell": {"a": 4.9, "b": 8.432, "c": 4.99, "beta": 109.57}, "sites": [["Li", "2a", 0, 0, 0], ["Li", "2a", 0, 0.3225, 0], ["Li", "2a", 0, 0.6746, 0], ["Li", "2b", 0, 0.1658, 0.5], ["Co", "2b", 0, 0.8328, 0.5], ["Mn", "2b", 0, 0.496, 0.5], ["O", "4c", 0.2179, 0.6654, 0.7259], ["O", "4c", 0.2501, 0.4827, 0.2787], ["O", "4c", 0.2527, 0.3423, 0.7259]], "relaxed_in": "r²SCAN+U (U = 2.3 eV on Co and 1.7 eV on Mn)", "starting_structure": "a calculated one from the Open Quantum Materials Database"}, "ground_state": {"method": "r²SCAN+U", "program": "dft", "energy_above_hull_meV_per_atom": 4, "magnetic_order": "antiferromagnetic", "kind_of_order_is_decided_in_this_method": false}, "notes_on_the_results": {"notes": ["By Löwdin's projections, Co's d orbitals hold 7.09 electrons, and dxy + dx²−y² − (dxz + dyz)/2 − dz² is −0.63, with z along the axis of Vzz. These counts move charge from anions to cations, so they compare only between sites with like neighbours, and to about 0.03 electron. A positive imbalance makes Vzz more positive, but uneven p orbitals, which aren't counted, often outweigh it.", "Where the asymmetry is near 1, Vzz's sign and axis say little.", "The remaining notes are on the crystal's structure and ground state.", "The magnetic order is undecided, since the lowest states are too close to rank with confidence.", "The electrons with a U may settle in several states, and this is the lowest that a search found in this cell."]}, "run_times": {"this_property": ["r²SCAN+U single point with electric field gradients (24 atoms, 224 k-points, spin-polarised): 51 s on 16 vCPUs (Intel Xeon).", "r²SCAN+U single point (24 atoms, 224 k-points, spin-polarised): 62 s on 16 vCPUs (Intel Xeon).", "Together these used 30 vCPU-minutes."]}}